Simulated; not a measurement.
{"formula": "Pu2Zn17", "space_group": "R-3m", "property": "orbital make-up of the electronic states", "method": {"name": "r²SCAN, with Löwdin's projections of the states", "program": "our DFT code", "known_error": "In our tests on 61 crystals, our DFT code and VASP agreed within 0.05 eV on a centre and 1 point on a share nine times in ten, but another choice of orbitals often changes a share by 10 to 60% of itself, and typically moves a centre by 0.1 eV, or by 0.3 for an early metal's d and 0.7 for a metal's p."}, "notes": ["Our DFT code projects the states on free atoms' orbitals, made orthogonal by Löwdin's method, and our own script averages over energy, so counts and shares are approximate.", "A shell's centre is the mean energy of the middle 80% of its filled states, over all its element's atoms, and its marks are the means around their 10% and 90% points. Its count includes its share of the bonds, so a formally empty shell has one too.", "In our tests against measurement (in arXiv:1505.05245 and arXiv:2007.11150), r²SCAN put the d states of Zn and Cd 1.6 to 3.2 eV too high.", "Energies are from the Fermi level, and states are counted down to −12 eV, or −17 for Pu 6d and Zn 3d. A shell may have gaps between its marks, so its centre is a mean and needn't be a level. Weight in a distant band can pull a mark far out, and the centre too.", "In reality the 5f states of Pu are much changed by spin–orbit coupling and by correlation, which are left out, so their figures are only a rough guide.", "Densities of states are of both spins, and are converged to about 5%, except beside narrow peaks and in dips. Those at the Fermi level are averaged over about 0.1 eV, so beside a steep edge they take in its tail.", "The rest of the states lies in shells that aren't named, such as most elements' outer s, or in no orbital, as between the atoms. Most metals' empty p shells aren't projected on, so their neighbours' counts and shares take in part of that weight.", "The d shell of Pu is wide enough to take in part of the neighbours' states, so its weight in the filled states and at the Fermi level can be too high.", "The remaining notes are on the crystal's structure and ground state.", "A partly filled 5f shell has several states in r²SCAN, and a calculation can end in one that is up to 0.1 eV per atom above the lowest, with another gap and another ranking of the magnetic orders. In our tests, r²SCAN's volumes for metals with moments on plutonium ran from 6% too small to 10% too large.", "The ground state's moments on plutonium are the spins alone, without the orbital moments that spin–orbit coupling brings. The real moments on plutonium, and their order, may be quite different, and in many such metals they vanish.", "DFT can miss strong correlation in the 5f bands of plutonium, so the real states at the Fermi level may be quite different.", "r²SCAN can give a metal moments that are too large, or that the real one lacks, and can choose the wrong order."], "structure": {"cell": {"a": 8.901, "c": 13.045}, "sites": [["Pu", "6c", 0, 0, 0.337], ["Zn", "6c", 0, 0, 0.0998], ["Zn", "9d", 0.5, 0, 0.5], ["Zn", "18f", 0.2941, 0, 0], ["Zn", "18h", 0.1632, 0.8368, 0.4865]], "relaxed_in": "r²SCAN", "starting_structure": "a calculated one from the Materials Project"}, "values": {"filled_shells": {"Pu 6d": {"electrons_per_atom": 3.9, "centre_eV": -2.6, "lower_mark_eV": -7.6, "upper_mark_eV": -0.5}, "Pu 5f": {"electrons_per_atom": 5.5, "centre_eV": -1.05, "lower_mark_eV": -1.8, "upper_mark_eV": -0.3}, "Zn 3d": {"electrons_per_atom": 10.0, "centre_eV": -7.68, "lower_mark_eV": -8.4, "upper_mark_eV": -7.1}}, "states_at_the_fermi_level_per_eV_per_atom": 0.39, "mean_states_per_eV_per_atom_in_ranges_from_the_fermi_level": {"−1.5 to 0 eV": 0.62, "−0.3 to 0 eV": 0.48, "0 to 0.3 eV": 0.47, "0 to 1.5 eV": 0.32}, "shares_at_the_fermi_level_percent": {"Pu 5f": 50, "Pu 6d": 14, "Zn 3d": 1, "the rest": 34}, "states_at_the_fermi_level_per_eV_per_atom_of_its_element": {"Pu 6d": 0.54, "Pu 5f": 1.86, "Zn 3d": 0.006}}, "ground_state": {"method": "r²SCAN", "program": "our DFT code", "energy_above_hull_meV_per_atom": 0, "magnetic_order": "antiferromagnetic"}, "notes_on_the_results": {"notes": ["Within 1.5 eV of the Fermi level the density of states, per eV and atom and averaged over about 0.1 eV, is highest (0.93) at the lower end of that range. Within 1.5 eV of the Fermi level it is lowest (0.19) at +0.85 eV."]}, "run_times": {"this_property": ["Our DFT code, r²SCAN single point with density of states (38 atoms, 108 k-points, 500-point k-mesh for the density of states, spin-polarised): 6.2 min on 16 vCPUs (AMD EPYC)."]}}